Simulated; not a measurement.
{"formula": "AgPdO(AsO4)", "space_group": "C2/c", "property": "optical response and colour of a metal", "method": {"name": "r²SCAN", "program": "dft", "known_error": "In our tests on 21 metals, its reflectance near 633 nm missed the measured one by 4 percentage points in the median, but by 19 to 28 in copper, TiN and AuAl₂, and in an earlier test by 38 in VN."}, "notes": ["The spectrum is that of independent particles, without local fields or spin–orbit coupling. The free electrons' damping isn't calculated, but taken as 0.1 eV. The transitions between bands are smeared by 0.1 eV, and their lifetimes, which would smooth peaks and dips, are left out.", "A reflectance is a flat surface's at normal incidence, and the colour is that of its mirror reflection in daylight. They and ε are means over polarisations. The film is free-standing and has that mean ε, and the sunlight is AM1.5G. The sphere is far smaller than the wavelength, and a value for a range is a mean over photon energy. The dip is the lowest clear local minimum from 390 to 750 nm, and its place is only rough.", "The remaining notes are on the crystal's structure and ground state.", "r²SCAN puts Cu's and Ag's filled d levels too high, so such a compound's gap is typically 0.8 to 1.5 eV too narrow, and can close."], "caution": "Some of these results are doubtful; see the notes after them.", "structure": {"cell": {"a": 6.736, "b": 8.865, "c": 7.257, "beta": 114.92}, "sites": [["Ag", "4e", 0, 0.332, 0.25], ["Pd", "4a", 0, 0, 0], ["As", "4e", 0, 0.6883, 0.25], ["O", "4e", 0, 0.0897, 0.25], ["O", "8f", 0.1193, 0.2027, 0.6297], ["O", "8f", 0.1852, 0.43, 0.9244]], "relaxed_in": "r²SCAN", "starting_structure": "a calculated one from the Alexandria database"}, "values": {"unscreened_plasma_energy_of_free_electrons_eV": null, "polarisation_of_plasmon_and_onset": "none, as they are those of the mean ε", "lowest_plasmon_eV": null, "interband_onset_eV": null, "reflectance_percent": {"450 nm": 19, "550 nm": 25, "633 nm": 33, "650 nm": 35}, "permittivity_at_633_nm": {"ε1": 0.89, "ε2": 6.7}, "dip_in_reflectance": {"wavelength_nm": 460, "reflectance_percent": 19}, "interband_ε2": {"0.5 eV": 21, "0.75 eV": 17, "1 eV": 8.3, "1.25 eV": 2.9, "1.5 eV": 8.2, "2 eV": 6.1, "3 eV": 3.9, "5 eV": 3.2}, "colour_CIELAB": {"L*": 58, "a*": 7, "b*": 10, "C*": 12}, "sunlight_absorbed_by_an_opaque_piece_percent": 68, "daylight_through_a_10_nm_film_percent": 60, "width_of_hyperbolic_range_eV": 0.0, "absorption_of_a_small_sphere_in_water_um2_per_um3": {"400 to 700 nm": 18, "700 to 1350 nm": 7.9}, "mean_interband_ε2_from_800_to_2500_nm": 11}, "ground_state": {"method": "r²SCAN", "program": "dft", "energy_above_hull_meV_per_atom": 58, "magnetic_order": "none"}, "notes_on_the_results": {"notes": ["In this method it is a semimetal, whose few free carriers depend on how the Fermi level is smeared. Their plasma energy comes out about 0.2 eV (0.3 at 5° from c, 0.2 along b and 0.2 nearly perpendicular to the bc plane), which is too rough to count as a value, and the plasmon gets none either.", "Up to 8 eV, the mean ε₂ of the transitions between bands has local peaks of 21 at 0.6 eV, 13 at 1.7 eV and 6.5 at 3.7 eV. It is already over 1 at 0.3 eV, the lowest energy that is looked at, so no onset is given.", "At 633 nm, by axis, ε is −3.8 + 10i at 7° from c, 2.7 + 5.3i nearly perpendicular to the bc plane and 3.8 + 4.9i along b. Depending on the polarisation, the reflectance runs from 23 to 51%, a contrast of 28 points.", "Between 0.5 and 5 eV, a small sphere of it in water absorbs with its most prominent peak at 1.22 eV, where its cross-section for each volume is 13 μm² per μm³ and ε is −2.6 + 3.7i for the polarisation that absorbs most. By 5 eV that cross-section has risen further, to 41. The sphere's plasmon needs ε₁ near −3.5 and a small ε₂.", "From 0.68 eV to 1.30 eV, ε₁ is negative for one polarisation and positive for another, and that is the widest of several such stretches. But to count as hyperbolic it has to be larger in size than ε₂ in both, and no such range is 0.05 eV wide. Within that stretch it comes nearest at 1.12 eV, where ε is −5.9 + 6.6i nearly perpendicular to the bc plane and 11 + 2.4i at 7° from c."]}, "run_times": {"this_property": ["r²SCAN single point with independent-particle optics (16 atoms, 320 k-points, 80-point k-mesh for the optics, 156 bands, k·p interpolation between the k-points): 37 s on 16 vCPUs (AMD EPYC)."]}}